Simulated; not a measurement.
{"formula": "MgIrBi", "space_group": "F-43m", "property": "plasma frequency and Fermi velocity", "method": {"name": "r²SCAN", "program": "The DFT code and BoltzTraP2 26.3.1", "known_error": "In our tests on 28 metals, its plasma frequencies missed the measured ones by 13% in the median and were mostly too high, most of all in the magnets Fe and FeSn, at 1.7 and 2.6 times the measured."}, "notes": ["BoltzTraP2 interpolated the bands from 120 irreducible k-points. The sums over the Fermi surface are at 300 K, without spin–orbit coupling. The plasma frequency is Drude's, unscreened. All electrons are taken to have one mean free path λ, which isn't calculated. Correlations that make electrons heavier are left out."], "values": {"plasma_frequency_eV": 5.66, "rms_fermi_velocity_1e5_m_per_s": 6.4, "resistivity_times_mean_free_path_1e-16_ohm_m2": 10.6}, "structure": {"cell": {"a": 6.395}, "sites": [["Mg", "4a", 0, 0, 0], ["Ir", "4c", 0.25, 0.25, 0.25], ["Bi", "4b", 0.5, 0.5, 0.5]], "relaxed_in": "r²SCAN", "starting_structure": "a calculated one from the Alexandria database"}, "ground_state": {"method": "r²SCAN", "program": "dft", "energy_above_hull_meV_per_atom": 79, "magnetic_order": "none"}, "notes_on_the_results": {"notes": ["On their own k-mesh, these sums have 0.65 states per eV and atom at the Fermi level."]}, "run_times": {"this_property": ["r²SCAN single point with band energies, 3 runs (3 atoms, 9×9×9 k-mesh): from 6 s (bands at 47 k-points) to 9 s (bands at 320 k-points) on 4 vCPUs (AMD EPYC), summing to 23 s.", "BoltzTraP2, band interpolation and Boltzmann transport, 2 runs (3 atoms, 3 bands): 9 s (47 irreducible k-points) and 11 s (120 irreducible k-points) on 4 vCPUs (AMD EPYC).", "Together these used 2.9 vCPU-minutes."]}}